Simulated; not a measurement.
{"formula": "RbVOF4", "space_group": "P2_1/c", "property": "spin–orbit splittings at the band edges", "method": {"name": "r²SCAN with spin–orbit coupling", "program": "dft", "known_error": "In our tests on 11 semiconductors with no atom heavier than tellurium, r²SCAN's split-off energies were typically 5% under the measured ones (in Carrier and Wei, arXiv:cond-mat/0403409), while its gaps are usually too narrow, and its spin splittings have had only one test against measurement (Sakano et al., arXiv:1205.3005)."}, "notes": ["The bands, and so the gap, were made self-consistent with spin–orbit coupling, with no atom moved.", "The crystal has an inversion, which with time reversal keeps every level twofold, so no band's spins are split.", "Coordinates of k are in the reciprocal axes of the conventional cell.", "The remaining notes are on the crystal's structure and ground state.", "In a chromate or an alkali metal's vanadate, the gap in r²SCAN can be too wide, as four were by 15 to 23% in our tests."], "structure": {"cell": {"a": 5.761, "b": 13.725, "c": 5.529, "beta": 94.6}, "sites": [["Rb", "4e", 0.2357, 0.1186, 0.0006], ["V", "4e", 0.2881, 0.6446, 0.9971], ["O", "4e", 0.216, 0.5795, 0.2131], ["F", "4e", 0.0282, 0.7136, 0.9162], ["F", "4e", 0.217, 0.5678, 0.7371], ["F", "4e", 0.4048, 0.7472, 0.6667], ["F", "4e", 0.4107, 0.1123, 0.5206]], "relaxed_in": "r²SCAN", "starting_structure": "a guess, made by putting other elements into another crystal's structure, and relaxing or resizing it with learned potentials"}, "values": {"r²SCAN_gap_without_the_coupling_eV": 3.82, "r²SCAN_gap_with_the_coupling_eV": 3.82, "valence_top_at": "zone-boundary point k = (0.5, 0, 0)", "conduction_bottom_at": "near k = (0.33, 0, −0.17)", "valence_spin_splitting_meV": 0, "valence_spin_splitting_coefficient_α_eV_Å": 0, "conduction_spin_splitting_meV": 0, "conduction_spin_splitting_coefficient_α_eV_Å": 0}, "ground_state": {"method": "r²SCAN", "program": "dft", "energy_above_hull_meV_per_atom": 0, "magnetic_order": "none"}, "notes_on_the_results": {"notes": ["Without the coupling, neither edge is a threefold level that lies clear of the other bands, so no split-off energy is given."]}, "run_times": {"this_property": ["r²SCAN+SOC single point with band energies (28 atoms, 24 k-points, with a search for the band edges over many further k-points): 42 s on 16 vCPUs (Intel Xeon)."]}}